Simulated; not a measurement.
{"formula": "C26H6F10N2", "space_group": "P-1", "property": "orbital make-up of the electronic states", "method": {"name": "r²SCAN+rVV10, with Löwdin's projections of the states", "program": "our DFT code", "known_error": "In our tests on 61 crystals, our DFT code and VASP agreed within 0.05 eV on a centre and 1 point on a share nine times in ten, but another choice of orbitals often changes a share by 10 to 60% of itself, and typically moves a centre by 0.1 eV, or by 0.3 for an early metal's d and 0.7 for a metal's p."}, "notes": ["Our DFT code projects the states on free atoms' orbitals, made orthogonal by Löwdin's method, and our own script averages over energy, so counts and shares are approximate.", "A shell's centre is the mean energy of the middle 80% of its filled states, over all its element's atoms, and its marks are the means around their 10% and 90% points. Its count includes its share of the bonds, so a formally empty shell has one too.", "What a shell has below the lowest energy that is counted, as in the 2s bands of N, O and F, is left out, so its count can be short.", "Energies are from the valence-band top, and states are counted down to −12 eV. A shell may have gaps between its marks, so its centre is a mean and needn't be a level. Weight in a distant band can pull a mark far out, and the centre too.", "The shares of the highest filled and the lowest empty state are means over any states that are degenerate with them. Those within 0.3 eV can differ, since a flatter band nearby can outweigh that state.", "The rest of the states lies in shells that aren't named, such as most elements' outer s, or in no orbital, as between the atoms.", "The remaining notes are on the crystal's structure and ground state.", "In a crystal of molecules, the gap in r²SCAN+rVV10 was typically 35 to 45% narrower than by G₀W₀ in our tests."], "structure": {"cell": {"a": 5.788, "b": 7.797, "c": 11.009, "alpha": 87.58, "beta": 84.27, "gamma": 91.5}, "sites": [["C", "2i", 0.0018, 0.4201, 0.3413], ["C", "2i", 0.0206, 0.7786, 0.0756], ["C", "2i", 0.0288, 0.2603, 0.0426], ["C", "2i", 0.0701, 0.4468, 0.457], ["C", "2i", 0.0799, 0.2904, 0.1437], ["C", "2i", 0.0907, 0.0886, 0.732], ["C", "2i", 0.11, 0.8547, 0.3138], ["C", "2i", 0.1324, 0.1255, 0.8495], ["C", "2i", 0.1418, 0.3222, 0.2617], ["C", "2i", 0.2227, 0.7242, 0.1242], ["C", "2i", 0.2663, 0.7604, 0.2418], ["C", "2i", 0.3452, 0.256, 0.3021], ["C", "2i", 0.3937, 0.287, 0.4203], ["H", "2i", 0.1561, 0.5245, 0.6854], ["H", "2i", 0.4599, 0.1815, 0.2427], ["H", "2i", 0.4525, 0.7649, 0.5448], ["N", "2i", 0.2606, 0.3792, 0.4968], ["F", "2i", 0.1522, 0.8888, 0.4265], ["F", "2i", 0.2403, -0.0019, 0.6631], ["F", "2i", 0.3233, 0.0655, 0.8926], ["F", "2i", 0.3755, 0.6341, 0.0575], ["F", "2i", 0.4544, 0.7022, 0.2882]], "relaxed_in": "r²SCAN+rVV10", "starting_structure": "a measured one from the Crystallography Open Database"}, "values": {"filled_shells": {"C 2p": {"electrons_per_atom": 2.5, "centre_eV": -5.15, "lower_mark_eV": -10.0, "upper_mark_eV": -0.8}, "H 1s": {"electrons_per_atom": 0.7, "centre_eV": -5.74, "lower_mark_eV": -9.9, "upper_mark_eV": -3.1}, "N 2p": {"electrons_per_atom": 3.6, "centre_eV": -3.12, "lower_mark_eV": -9.0, "upper_mark_eV": -0.4}, "F 2p": {"electrons_per_atom": 5.2, "centre_eV": -6.4, "lower_mark_eV": -9.5, "upper_mark_eV": -3.7}}, "shares_within_0.3_eV_of_the_valence_band_top_percent": {"C 2p": 78, "N 2p": 11, "F 2p": 8, "the rest": 2}, "shares_within_0.3_eV_of_the_conduction_band_bottom_percent": {"C 2p": 79, "N 2p": 15, "F 2p": 3, "the rest": 3}, "shares_of_the_highest_filled_state_percent": {"C 2p": 83, "F 2p": 9, "N 2p": 7, "the rest": 1}, "shares_of_the_lowest_empty_state_percent": {"C 2p": 81, "N 2p": 12, "F 2p": 4, "the rest": 3}}, "ground_state": {"method": "r²SCAN+rVV10", "program": "our DFT code", "energy_above_hull_meV_per_atom": 418, "magnetic_order": "none"}, "run_times": {"this_property": ["Our DFT code, r²SCAN+rVV10 single point with density of states (44 atoms, 60 k-points, 350-point k-mesh for the density of states): 65 s on 16 vCPUs (AMD EPYC)."]}}